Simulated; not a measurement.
{"formula": "Ba4Te3Se", "space_group": "Cmmm", "property": "large polarons", "method": {"name": "r²SCAN+rVV10, by Fröhlich's model and Feynman's solution of it, from the band masses, the Born charges and the vibrations at Γ, with the response to a field in r²SCAN", "program": "dft", "known_error": "In our tests on six simple semiconductors and halides, the electrons' coupling lay within 20% of the value that follows from measurements in five (listed by Devreese, arXiv:cond-mat/0004497) and was half of it in CuCl (whose measured phonon we took from memory), and holes, edges of d or f bands and compounds of Pb, Bi or Po weren't tested."}, "notes": ["Spin–orbit coupling is left out. Where an edge is made of the levels of Te or Se, other than s levels, it can change that carrier's mass severalfold, and the other values change with the mass.", "Masses are in electron masses, at the polar phonons' energy from each band edge, and α is the Fröhlich coupling. The model leaves out short-range forces, which can trap a carrier whatever its α.", "Here k is in the reciprocal vectors of the cell that is given.", "The remaining notes are on the crystal's structure and ground state.", "The gap in r²SCAN+rVV10 is typically 20 to 30% too narrow, by our tests.", "With spin–orbit coupling a gap in r²SCAN+rVV10 is usually too narrow, so it needn't be nearer the real one than the gap without."], "structure": {"cell": {"a": 9.788, "b": 13.833, "c": 4.888}, "sites": [["Ba", "4g", 0.2403, 0, 0], ["Ba", "4j", 0, 0.2448, 0.5], ["Te", "2c", 0.5, 0, 0.5], ["Te", "4e", 0.25, 0.25, 0], ["Se", "2d", 0, 0, 0.5]], "relaxed_in": "r²SCAN+rVV10", "starting_structure": "a calculated one from the Alexandria database"}, "values": {"electron_frohlich_coupling": null, "electron_polaron_binding_meV": null, "electron_polaron_mass_m_e": null, "hole_frohlich_coupling": 2.18, "hole_polaron_binding_meV": 41, "hole_polaron_mass_m_e": 1.0, "mean_longitudinal_polar_phonon_meV": 18}, "ground_state": {"method": "r²SCAN+rVV10", "program": "dft", "energy_above_hull_meV_per_atom": 15, "magnetic_order": "none"}, "notes_on_the_results": {"notes": ["ε∞ is 5.26 and ε₀ is 11.7, and 1/ε∞ − 1/ε₀, as a mean over directions, is 0.105. The longitudinal polar modes that screen most lie at about 18 meV.", "Electrons, at Γ: the conductivity mass is 0.38, and α uses ⟨√m⟩² = 0.42. Summed over the polar modes, α is 1.87, and with a mean phonon of 18 meV the length √(ħ/2mω) is 22.3 Å. The polaron is bound by 34.7 meV, and its mass is 0.57. With the band's anisotropy, the coupling adds to the polaron's mass, to first order, as α = 2.12 would in a round band. By direction and band, the masses run from about 0.28 to 1.3 or more, so one mass stands for them only roughly. None of these numbers for the electrons counts as a value, since in r²SCAN+rVV10 another valley at the zone-boundary point k = (0, 1, 0.5), or a flat stretch of the band, lies within 0.05 eV of their edge, and the model leaves that out.", "Holes, at Γ: the conductivity mass is 0.61, and α uses ⟨√m⟩² = 0.57, over 2 bands. Summed over the polar modes, α is 2.18, and with a mean phonon of 18 meV the length √(ħ/2mω) is 19.2 Å. The polaron is bound by 40.6 meV, and its mass is 1.0. With the band's anisotropy, the coupling adds to the polaron's mass, to first order, as α = 2.62 would in a round band. The bands' mixing, which is left out, would make the polaron heavier. By direction and band, the masses run from about 0.17 to 1.6 or more, so one mass stands for them only roughly.", "Each band within 0.12 eV of an edge is calculated out to 0.4 Å⁻¹ from it, and interpolated smoothly between the calculated directions. The conductivity mass is from the carriers' mean squared speed in those bands, by Boltzmann's weights. Their kT is set to two fifths of the phonons' energy, so that a parabolic band's current would be carried at that energy.", "For the coupling and the range of masses, a band is taken as a parabola in each direction, which understates α and the polaron's mass where it flattens further out. Where it doesn't reach the phonons' energy, the parabola is fitted where it comes nearest to that, and is rough. In the coupling, a split-off band counts by its Boltzmann factor at 300 K, or is left out if it's over 0.04 eV away and flat in some direction. A polaron's mass is the conductivity mass times the factor that Feynman's whole solution gives for the ellipsoid that best fits its band."]}, "run_times": {"this_property": ["r²SCAN+rVV10 finite-difference Γ-point phonons with their ground state (8 atoms, 54 k-points): 64 s on 16 vCPUs (Intel Xeon).", "r²SCAN DFPT permittivity and Born charges with their ground state (8 atoms, 54 k-points, further k-points of its own for the field's response): 28 s on 16 vCPUs (AMD EPYC).", "r²SCAN+rVV10 single point with band energies (8 atoms, 32 k-points, bands at 56 k-points): 5 s on 16 vCPUs (AMD EPYC).", "r²SCAN+rVV10 single point with band energies, 2 runs (8 atoms, 32 k-points, bands at 4 k-points): 10 to 15 s each on 4 vCPUs (Intel Xeon).", "Together these used 28 vCPU-minutes."]}}